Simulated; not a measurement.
{"formula": "SiNF", "space_group": "Pmn2_1", "property": "band gap", "method": {"name": "HSE06, without phonons or spin–orbit coupling, but for the values that name the coupling", "program": "dft"}, "notes": ["Coordinates of k are in the reciprocal axes of the conventional cell."], "caution": "The crystal's structure or ground state is in some doubt; see the notes after the results.", "values": {"band_gap_eV": 6.86, "gap_type": "direct", "valence_top_at": "zone-boundary point k = (0, 0.5, 0)", "conduction_bottom_at": "zone-boundary point k = (0, 0.5, 0)", "least_direct_gap_eV": 6.86, "band_gap_with_spin_orbit_eV": 6.86}, "structure": {"cell": {"a": 2.892, "b": 4.823, "c": 4.829}, "sites": [["Si", "2a", 0, 0.1114, 0], ["N", "2a", 0, 0.984, 0.3332], ["F", "2a", 0, 0.4399, 0.0243]], "relaxed_in": "r²SCAN+rVV10", "starting_structure": "a calculated one from the Alexandria database"}, "ground_state": {"method": "r²SCAN+rVV10", "program": "dft", "energy_above_hull_meV_per_atom": 13, "band_gap_eV": 5.93, "magnetic_order": "none"}, "notes_on_the_results": {"notes": ["Spin–orbit coupling doesn't change the gap in r²SCAN on this structure, and so is taken not to change HSE06's.", "The remaining notes are on the crystal's structure and ground state.", "The crystal lies 13 meV per atom above another structure of this formula, one from our own calculations in space group Pca2_1."], "on_the_method": {"known_error": "In our tests on 19 halides to which it gave over 6 eV, HSE06 was 2 eV narrower than the measured gap on average."}}, "run_times": {"this_property": ["HSE06 single point with band energies (6 atoms, 108 k-points, bands at 2 k-points): 5 s on 16 vCPUs (AMD EPYC).", "r²SCAN single point, 2 runs (6 atoms): 4 s (128 k-points) and 9 s (576 k-points) on 4 vCPUs (Intel Xeon).", "r²SCAN single point with band energies, 2 runs (6 atoms, 128 k-points): 5 s (bands at 4 k-points) and 11 s (bands at 141 k-points) on 4 vCPUs (Intel Xeon).", "r²SCAN+SOC single point with band energies (6 atoms, 128 k-points, with a search for the band edges over many further k-points): 7 s on 16 vCPUs (AMD EPYC).", "Together these used 5.1 vCPU-minutes.", "Of these, the runs added for a study of the band edges with spin–orbit coupling (methods run: r²SCAN, r²SCAN+SOC) used 3.8 vCPU-minutes.", "A calculation may also rest on runs that weren't added for it."]}}